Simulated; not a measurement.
{"material": "amorphous SiO₂/largely crystalline HfO₂ with an oxide layer of 75% Ca and 25% Nb", "family": "dipole layers between amorphous silica and largely crystalline hafnia", "design": {"dopant": "Nb", "codopant": "Ca", "share": 75}, "added_cations_1e14_per_cm2": {"Ca": 5.44, "Nb": 1.81}, "method": "Learned potentials made this structure. NEP89 quenched the two films, and PET-MAD relaxed them, and then, with every mass set to 25 u, melted the middle of the stack at 5000 K, held it at 3200 K for 4.5 ps, cooled it to 1400 K in 9 ps and then to 100 K, and relaxed it. r²SCAN at 500 eV (PAW, Γ point, dipole correction) then relaxed it for up to 12 steps, towards 0.12 eV/Å. Atoms tagged 0 stayed where the potentials put them, and those tagged 2 moved as one body. The undoped stacks' and crystalline oxides' values were calculated beforehand in the DFT code, with the same PAW files. A threshold shift is the vacuum step of a blank, which is the same stack with a layer of HfO₂, less this stack's.", "check_against_measurements": "This method missed its check: for six elements, differences between mean shifts were 0.32 V off, where 0.25 was allowed and predicting no change gives 0.44. That supports a large change's direction, and not its size. The other quantities are unchecked. No measured shift was compared for Ca. No measured shift was compared for Nb.", "limits": "There is no silicon channel, gate metal or fixed charge, and the layer was put at the interface by hand. The potentials have no explicit long-range electrostatics. PET-MAD's energies favour large dipoles more than r²SCAN's do, so it probably exaggerates differences between layers. The slab's free faces can set its gap. The melt's height is fixed by an assumed volume for each oxide, which the added thickness mostly repeats.", "note": "This is one small glass. Its step scatters from glass to glass by 0.6 to 1.2 V, depending on the layer, so only the mean of many is a prediction. A state's shares are as the DFT code divides it among the atoms, and another division would give other shares.", "zero_of_the_shifts": "The blank only adds HfO₂ to HfO₂, which should shift nothing, yet its vacuum step lies 0.26 ± 0.05 V from that of the stack with no layer, for an unknown cause. So the zero of these shifts is unsure by about that much, and those from the blank were mostly more negative than the measured ones.", "threshold_shift_of_all_cells_V": {"mean": -0.777, "standard_error": 0.077, "cells": 128, "mean_from_the_stack_with_no_layer": -0.513}, "r2SCAN": {"vacuum_step_hafnia_less_silica_eV": -1.379, "slab_gap_eV": 3.671, "highest_filled_state_shares": {"O": 0.95, "Si": 0.04, "Hf": 0.0, "Ca": 0.02, "Nb": 0.0}, "lowest_empty_state_shares": {"O": 0.36, "Si": 0.02, "Hf": 0.03, "Ca": 0.02, "Nb": 0.58}, "threshold_shift_V": -0.044, "largest_force_left_eV_per_angstrom": 0.064, "dopants": {"Ca": {"effective_coordination_number": 4.38, "oxygen_bond_angstrom": 2.34, "share_of_its_oxygens_on_Si": 0.36, "share_of_its_oxygens_on_Hf": 0.55}, "Nb": {"effective_coordination_number": 4.4, "oxygen_bond_angstrom": 1.91, "share_of_its_oxygens_on_Si": 0.5, "share_of_its_oxygens_on_Hf": 0.2}}, "Si_O_Si_bridges": 42, "oxygens_on_one_Si": 12, "O_O_bonds": 0}, "structure_from_the_learned_potentials": {"cell_angstrom": [10.5, 10.5, 29.0], "elements": "O O Si O O O O O O Si Si O Si Si Si O O O Si O O O Si O O O Si Si O O Si O O O Si O Si O O Si O O O O O Si O Si O Si Si O O Si Si Si O O O O O Si O O O O Si Si O O O O Hf Hf O Hf O O Hf O Hf O O Hf Hf O Hf O Hf O O O O O O Hf O O O O O Hf O Hf O O Hf Hf O O Hf O O O O O O O O O Hf O O O O Hf O O Hf Hf Hf O O Hf O Hf Hf O O O O O Hf O O O O O O Ca Ca Ca Ca O Ca Nb O O Nb O Ca O O", "tags": "1000010001111101010001000001111010010001110111011001110010010001001010101112121211112221212222111111221111212121222121221211221211112222222211221111111111111111111", "positions_angstrom": [[5.525, 4.448, 10.224], [2.27, 1.735, 8.451], [4.449, 5.534, 6.253], [8.019, 7.15, 5.26], [8.524, 3.012, 6.485], [0.568, 4.512, 10.547], [5.318, 6.712, 5.512], [0.569, 9.319, 8.701], [6.514, 10.289, 7.751], [3.021, 0.817, 9.546], [0.033, 7.416, 14.045], [5.903, 8.688, 9.958], [4.4, 3.392, 15.457], [0.777, 0.339, 11.656], [6.81, 8.898, 8.568], [8.572, 1.828, 13.448], [5.598, 1.404, 5.888], [8.342, 8.996, 9.222], [6.651, 0.181, 6.153], [6.735, 7.722, 7.458], [9.37, 0.597, 7.904], [1.085, 0.915, 13.163], [8.494, 4.187, 7.598], [1.124, 5.967, 8.376], [9.398, 8.479, 6.951], [2.342, 7.92, 7.229], [1.857, 1.486, 6.863], [9.508, 4.3, 10.144], [4.553, 1.134, 9.929], [7.083, 5.305, 13.941], [8.543, 1.815, 11.842], [7.057, 4.287, 8.298], [3.555, 8.454, 11.632], [2.818, 5.676, 6.159], [5.484, 4.293, 8.643], [8.714, 5.661, 10.207], [4.62, 2.615, 6.386], [8.17, 0.663, 5.716], [8.886, 5.684, 7.181], [5.144, 8.8, 11.485], [0.981, 9.244, 11.599], [5.951, 7.712, 12.401], [1.88, 10.378, 6.631], [1.57, 7.406, 13.291], [8.966, 3.249, 11.264], [1.664, 5.483, 9.913], [4.791, 5.529, 7.848], [1.997, 7.989, 11.824], [5.259, 10.361, 12.031], [1.972, 9.331, 7.864], [1.638, 6.504, 6.91], [7.03, 1.509, 11.219], [9.719, 0.714, 11.326], [4.31, 4.262, 11.279], [9.27, 1.555, 6.581], [6.573, 7.714, 5.838], [9.323, 7.737, 13.066], [0.367, 1.914, 6.304], [4.869, 4.063, 5.653], [4.641, 2.723, 11.859], [4.868, 2.918, 7.987], [9.285, 6.987, 6.299], [3.149, 9.836, 8.856], [4.396, 5.349, 12.446], [9.59, 3.572, 8.626], [6.321, 9.27, 5.366], [5.402, 1.356, 11.306], [9.541, 9.507, 8.207], [2.006, 0.946, 10.8], [3.066, 2.214, 6.066], [1.743, 6.905, 10.67], [0.346, 6.641, 5.908], [4.972, 4.558, 19.554], [8.204, 4.427, 19.509], [8.292, 8.216, 18.329], [3.124, 0.719, 22.202], [5.097, 8.463, 18.163], [8.374, 9.811, 21.724], [4.779, 9.902, 19.522], [6.623, 7.406, 23.737], [10.066, 1.788, 17.908], [8.437, 0.565, 18.098], [10.19, 5.62, 20.056], [6.866, 1.694, 17.089], [10.124, 5.966, 22.214], [3.12, 4.592, 23.687], [8.377, 3.302, 23.31], [4.716, 5.75, 17.98], [4.875, 8.554, 23.308], [5.88, 2.864, 15.765], [1.375, 7.083, 21.921], [4.873, 1.837, 21.917], [4.874, 7.085, 21.919], [3.122, 9.843, 23.67], [10.463, 6.041, 14.902], [8.494, 9.746, 19.604], [1.464, 5.921, 18.031], [1.254, 3.03, 18.161], [8.575, 5.615, 17.961], [0.762, 8.501, 17.949], [10.122, 7.405, 23.736], [3.124, 5.966, 22.214], [3.1, 0.571, 20.047], [1.495, 4.518, 19.541], [6.628, 0.021, 20.065], [9.539, 3.031, 19.365], [6.623, 5.969, 22.211], [3.017, 1.862, 18.264], [10.128, 2.152, 23.73], [6.522, 3.356, 18.868], [8.374, 8.556, 23.308], [3.453, 2.574, 14.361], [8.379, 4.561, 21.731], [1.378, 1.836, 21.912], [1.37, 9.808, 21.723], [6.593, 5.708, 20.118], [6.626, 9.848, 23.68], [3.035, 8.556, 19.662], [4.88, 9.809, 21.724], [10.129, 4.595, 23.688], [1.269, 9.622, 19.67], [3.124, 2.149, 23.737], [4.348, 4.98, 15.056], [2.91, 8.096, 16.481], [4.87, 4.559, 21.731], [4.874, 3.302, 23.312], [2.841, 0.305, 15.628], [6.625, 4.595, 23.682], [3.313, 7.174, 18.242], [1.421, 9.521, 16.334], [9.96, 7.049, 18.577], [3.114, 5.787, 20.053], [8.373, 7.085, 21.919], [10.126, 0.717, 22.204], [6.624, 2.155, 23.733], [1.374, 8.552, 23.308], [6.624, 0.72, 22.205], [3.127, 7.403, 23.74], [10.124, 9.846, 23.679], [8.376, 1.836, 21.917], [10.125, 8.384, 20.116], [3.324, 3.291, 19.624], [1.377, 3.301, 23.31], [1.374, 4.557, 21.728], [5.687, 7.432, 15.259], [4.828, 0.82, 17.988], [3.464, 3.181, 16.783], [0.293, 0.856, 15.889], [0.1, 8.743, 15.071], [1.865, 5.197, 15.728], [6.657, 6.898, 17.394], [8.118, 7.361, 11.323], [4.87, 9.524, 15.976], [10.18, 0.477, 20.0], [9.018, 3.908, 14.669], [5.549, 6.18, 13.881], [8.665, 2.597, 16.62], [3.028, 4.61, 10.273], [1.749, 1.737, 14.705], [1.481, 0.42, 18.045], [8.846, 0.012, 14.777], [6.852, 0.166, 15.898], [0.837, 3.312, 14.978]]}, "structure_after_r2SCAN": {"cell_angstrom": [10.5, 10.5, 29.0], "elements": "O O Si O O O O O O Si Si O Si Si Si O O O Si O O O Si O O O Si Si O O Si O O O Si O Si O O Si O O O O O Si O Si O Si Si O O Si Si Si O O O O O Si O O O O Si Si O O O O Hf Hf O Hf O O Hf O Hf O O Hf Hf O Hf O Hf O O O O O O Hf O O O O O Hf O Hf O O Hf Hf O O Hf O O O O O O O O O Hf O O O O Hf O O Hf Hf Hf O O Hf O Hf Hf O O O O O Hf O O O O O O Ca Ca Ca Ca O Ca Nb O O Nb O Ca O O", "tags": "1000010001111101010001000001111010010001110111011001110010010001001010101112121211112221212222111111221111212121222121221211221211112222222211221111111111111111111", "positions_angstrom": [[5.53, 4.476, 10.216], [2.27, 1.735, 8.451], [4.449, 5.534, 6.253], [8.019, 7.15, 5.26], [8.524, 3.012, 6.485], [0.576, 4.533, 10.559], [5.318, 6.712, 5.512], [0.569, 9.319, 8.701], [6.514, 10.289, 7.751], [3.029, 0.819, 9.532], [-0.081, 7.483, 13.896], [5.878, 8.693, 9.927], [4.29, 3.436, 15.267], [0.746, 0.347, 11.559], [6.81, 8.898, 8.568], [8.521, 1.795, 13.323], [5.598, 1.404, 5.888], [8.337, 8.994, 9.218], [6.651, 0.181, 6.153], [6.735, 7.722, 7.458], [9.37, 0.597, 7.904], [0.972, 0.916, 13.071], [8.494, 4.187, 7.598], [1.124, 5.967, 8.376], [9.398, 8.479, 6.951], [2.342, 7.92, 7.229], [1.857, 1.486, 6.863], [9.525, 4.319, 10.128], [4.564, 1.132, 9.884], [7.028, 5.318, 13.822], [8.536, 1.815, 11.726], [7.057, 4.287, 8.298], [3.524, 8.526, 11.64], [2.818, 5.676, 6.159], [5.484, 4.293, 8.643], [8.74, 5.682, 10.148], [4.62, 2.615, 6.386], [8.17, 0.663, 5.716], [8.886, 5.684, 7.181], [5.116, 8.829, 11.445], [0.953, 9.252, 11.499], [5.908, 7.718, 12.327], [1.88, 10.378, 6.631], [1.497, 7.433, 13.216], [8.952, 3.289, 11.246], [1.681, 5.473, 9.889], [4.791, 5.529, 7.848], [1.973, 8.015, 11.764], [5.281, 10.383, 11.989], [1.972, 9.331, 7.864], [1.638, 6.504, 6.91], [7.037, 1.513, 11.078], [9.712, 0.749, 11.157], [4.291, 4.255, 11.231], [9.27, 1.555, 6.581], [6.573, 7.714, 5.838], [9.256, 7.839, 12.882], [0.367, 1.914, 6.304], [4.869, 4.063, 5.653], [4.668, 2.727, 11.808], [4.868, 2.918, 7.987], [9.285, 6.987, 6.299], [3.149, 9.836, 8.856], [4.313, 5.377, 12.362], [9.59, 3.572, 8.626], [6.321, 9.27, 5.366], [5.422, 1.368, 11.245], [9.541, 9.507, 8.207], [2.03, 0.953, 10.79], [3.066, 2.214, 6.066], [1.819, 6.896, 10.632], [0.346, 6.641, 5.908], [4.87, 4.568, 19.297], [8.104, 4.438, 19.25], [8.207, 8.221, 18.057], [3.025, 0.715, 21.938], [4.999, 8.47, 17.934], [8.274, 9.806, 21.459], [4.684, 9.912, 19.277], [6.523, 7.401, 23.472], [9.948, 1.792, 17.699], [8.327, 0.547, 17.832], [10.094, 5.625, 19.786], [6.742, 1.71, 16.878], [10.024, 5.962, 21.949], [3.02, 4.588, 23.423], [8.278, 3.298, 23.046], [4.609, 5.763, 17.735], [4.776, 8.549, 23.043], [5.761, 2.88, 15.549], [1.276, 7.078, 21.657], [4.773, 1.833, 21.652], [4.775, 7.08, 21.654], [3.022, 9.838, 23.406], [10.306, 6.111, 14.739], [8.39, 9.738, 19.341], [1.383, 5.912, 17.755], [1.147, 2.997, 17.97], [8.485, 5.611, 17.697], [0.684, 8.49, 17.695], [10.023, 7.4, 23.472], [3.025, 5.961, 21.949], [3.009, 0.578, 19.799], [1.402, 4.528, 19.28], [6.534, 0.027, 19.803], [9.417, 3.03, 19.152], [6.524, 5.965, 21.946], [2.914, 1.856, 18.043], [10.028, 2.148, 23.466], [6.413, 3.365, 18.618], [8.275, 8.552, 23.044], [3.325, 2.684, 14.148], [8.28, 4.557, 21.466], [1.279, 1.832, 21.647], [1.27, 9.804, 21.459], [6.494, 5.727, 19.845], [6.527, 9.844, 23.415], [2.935, 8.566, 19.415], [4.78, 9.805, 21.46], [10.029, 4.59, 23.424], [1.162, 9.601, 19.422], [3.024, 2.145, 23.472], [4.276, 5.038, 14.928], [2.819, 8.121, 16.226], [4.77, 4.554, 21.467], [4.774, 3.297, 23.048], [2.763, 0.391, 15.456], [6.525, 4.591, 23.417], [3.216, 7.187, 17.995], [1.356, 9.566, 16.126], [9.868, 7.045, 18.303], [3.014, 5.803, 19.793], [8.273, 7.081, 21.655], [10.026, 0.713, 21.939], [6.524, 2.151, 23.468], [1.275, 8.548, 23.044], [6.524, 0.715, 21.941], [3.027, 7.398, 23.475], [10.024, 9.842, 23.414], [8.276, 1.832, 21.653], [10.023, 8.368, 19.856], [3.234, 3.304, 19.38], [1.277, 3.297, 23.045], [1.275, 4.553, 21.464], [5.623, 7.473, 15.114], [4.75, 0.842, 17.759], [3.348, 3.195, 16.576], [0.202, 0.911, 15.721], [-0.016, 8.804, 14.908], [1.782, 5.323, 15.412], [6.563, 6.901, 17.21], [8.025, 7.351, 11.215], [4.783, 9.558, 15.754], [10.074, 0.471, 19.728], [8.907, 3.926, 14.507], [5.5, 6.199, 13.772], [8.546, 2.626, 16.434], [3.025, 4.557, 10.196], [1.644, 1.824, 14.56], [1.412, 0.396, 17.824], [8.754, 0.014, 14.655], [6.724, 0.207, 15.668], [0.727, 3.39, 14.817]]}, "run_times": ["melt and quench of 2 cells with the learned potential PET-MAD, 64 runs (163 atoms): 3,437 to 7,328 s each on 4 vCPUs (AMD EPYC).", "r²SCAN relaxation, 128 runs (163 atoms): 124 to 927 s each on 16 vCPUs (AMD EPYC, Intel Xeon).", "HSE06 single point, 4 runs (163 atoms): 582 to 1,084 s each on 16 vCPUs (AMD EPYC, Intel Xeon)."]}